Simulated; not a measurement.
{"formula": "Sr3RhTi2O9", "space_group": "P-3m1", "property": "phonon spectrum", "method": {"name": "harmonic phonons by finite displacements in r²SCAN", "program": "Our DFT code for the forces and phonopy 4.13 for the interpolation, with our own scripts for the force constants and sums", "known_error": "In our tests of r²SCAN, 11 of 136 crystals with a measured structure had an imaginary mode, and in 7 crystals whose lowest mode was at 20i to 73i cm⁻¹, VASP's lay within 9 cm⁻¹ of it."}, "notes": ["The force constants are from frozen waves at 4 distinct wavevectors, on a superlattice that is at least 11 Å across. The softest waves were calculated again with more k-points.", "The electrons are smeared by 0.15 eV, which weakens any anomaly that comes from the Fermi surface.", "The zone's boundary is listed only where a wave doubles the cell.", "The k-points can move a metal's low modes far: in our tests a denser mesh raised one by half in one metal, and made a large imaginary one real in another.", "The spectrum is that of this magnetic state, and weak moments that the real metal lacks could hide an instability.", "The dispersion's lines are in the reciprocal axes of the conventional cell, and run from Γ up to the wave that doubles the primitive cell. A point with * is interpolated, which is least sure for the lowest branches, and can make a real mode imaginary.", "A negative frequency is an imaginary one.", "The remaining notes are on the crystal's structure and ground state.", "Without a U, r²SCAN can turn an insulating oxide or halide with moments into a metal.", "r²SCAN can give a metal moments that are too large, or that the real one lacks, and can choose the wrong order."], "caution": "Some of these results are doubtful; see the notes after them.", "structure": {"cell": {"a": 5.525, "c": 6.774}, "sites": [["Sr", "1a", 0, 0, 0], ["Sr", "2d", "1/3", "2/3", 0.3341], ["Rh", "1b", 0, 0, 0.5], ["Ti", "2d", "1/3", "2/3", 0.8336], ["O", "3e", 0.5, 0, 0], ["O", "6i", 0.1678, 0.8322, 0.6684]], "relaxed_in": "r²SCAN", "starting_structure": "a calculated one from the Alexandria database"}, "values": {"has_imaginary_modes": true, "most_imaginary_frequency_cm-1": -67, "most_imaginary_at": "A", "highest_frequency_cm-1": 826, "optical_frequencies_at_gamma_cm-1": [108, 116, 118, 118, 120, 120, 130, 135, 135, 138, 139, 139, 140, 140, 149, 252, 252, 262, 288, 288, 292, 330, 344, 344, 345, 354, 354, 382, 382, 419, 419, 446, 453, 525, 525, 557, 588, 588, 591, 591, 800, 821], "frequencies_at_zone_boundary_cm-1": {"A": [-67, -67, -63, 83, 83, 89, 89, 114, 126, 134, 134, 134, 158, 158, 170, 170, 196, 199, 237, 237, 237, 268, 292, 292, 304, 324, 324, 375, 375, 382, 382, 390, 421, 421, 421, 456, 524, 524, 573, 589, 589, 592, 592, 782, 826], "M": [13, 97, 98, 100, 104, 109, 111, 114, 115, 128, 164, 172, 182, 190, 196, 210, 223, 225, 237, 240, 279, 279, 281, 293, 297, 317, 322, 334, 344, 375, 384, 419, 424, 426, 446, 451, 513, 522, 543, 552, 587, 587, 589, 791, 800], "L": [104, 104, 106, 108, 109, 110, 111, 120, 140, 141, 146, 148, 151, 184, 191, 202, 220, 221, 248, 268, 272, 282, 285, 286, 314, 323, 331, 335, 338, 361, 376, 393, 397, 441, 447, 484, 518, 531, 540, 563, 584, 585, 588, 780, 806]}, "dispersion_cm-1": {"(ζ, 0, 0)": {"ζ = 0": [0, 0, 0, 108, 116, 118, 118, 120, 120, 130, 135, 135, 138, 139, 139, 140, 140, 149, 252, 252, 262, 288, 288, 292, 330, 345, 345, 345, 354, 354, 382, 382, 419, 419, 446, 453, 525, 525, 557, 588, 588, 591, 591, 800, 821], "ζ = 1/4*": [66, 67, 70, 106, 107, 111, 117, 118, 120, 120, 146, 150, 158, 160, 169, 180, 207, 214, 230, 244, 261, 273, 290, 296, 304, 331, 339, 344, 349, 358, 388, 388, 423, 425, 449, 461, 521, 525, 548, 565, 581, 592, 597, 789, 815], "ζ = 1/2": [13, 97, 98, 100, 104, 109, 111, 114, 115, 128, 164, 172, 182, 190, 196, 210, 223, 225, 237, 240, 279, 279, 281, 293, 297, 317, 322, 334, 344, 375, 384, 419, 424, 426, 446, 451, 513, 522, 543, 552, 587, 587, 589, 791, 800]}, "(ζ, ζ, 0)": {"ζ = 0": [0, 0, 0, 108, 116, 118, 118, 120, 120, 130, 135, 135, 138, 139, 139, 140, 140, 149, 252, 252, 262, 288, 288, 292, 330, 345, 345, 345, 354, 354, 382, 382, 419, 419, 446, 453, 525, 525, 557, 588, 588, 591, 591, 800, 821], "ζ = 1/3*": [101, 102, 102, 102, 104, 104, 118, 121, 121, 146, 146, 146, 170, 170, 187, 229, 229, 242, 265, 265, 274, 274, 274, 284, 301, 311, 311, 359, 359, 375, 384, 398, 398, 443, 443, 445, 518, 533, 533, 566, 566, 578, 595, 794, 794], "ζ = 1/2": [13, 97, 98, 100, 104, 109, 111, 114, 115, 128, 164, 172, 182, 190, 196, 210, 223, 225, 237, 240, 279, 279, 281, 293, 297, 317, 322, 334, 344, 375, 384, 419, 424, 426, 446, 451, 513, 522, 543, 552, 587, 587, 589, 791, 800]}, "(0, 0, ζ)": {"ζ = 0": [0, 0, 0, 108, 116, 118, 118, 120, 120, 130, 135, 135, 138, 139, 139, 140, 140, 149, 252, 252, 262, 288, 288, 292, 330, 345, 345, 345, 354, 354, 382, 382, 419, 419, 446, 453, 525, 525, 557, 588, 588, 591, 591, 800, 821], "ζ = 1/4*": [49, 51, 51, 53, 53, 85, 106, 106, 112, 127, 131, 131, 144, 144, 153, 171, 171, 203, 244, 244, 247, 283, 290, 290, 307, 332, 332, 368, 368, 373, 381, 381, 420, 420, 433, 456, 525, 525, 565, 588, 588, 591, 591, 790, 825], "ζ = 1/2": [-67, -67, -63, 83, 83, 89, 89, 114, 126, 134, 134, 134, 158, 158, 170, 170, 196, 199, 237, 237, 237, 268, 292, 292, 304, 324, 324, 375, 375, 382, 382, 390, 421, 421, 421, 456, 524, 524, 573, 589, 589, 592, 592, 782, 826]}}, "density_of_states": {"bin_width_cm-1": 50, "percent_of_modes": [1, 5, 19, 10, 8, 10, 9, 8, 7, 3, 6, 9, 0, 0, 0, 2, 2], "percent_imaginary": 0.3}, "mean_frequency_cm-1": null, "zero_point_energy_meV_per_atom": null, "vibrational_entropy_J_per_K_mol_atoms": null, "isochoric_heat_capacity_J_per_K_mol_atoms": null}, "ground_state": {"method": "r²SCAN", "program": "our DFT code", "energy_above_hull_meV_per_atom": 0, "magnetic_order": "ferromagnetic"}, "notes_on_the_results": {"notes": ["There are imaginary modes at 1 of the 4 wavevectors that were calculated. The lowest calculated mode is 67i cm⁻¹ at A. It has 100% of its kinetic energy on O. O moves furthest. So in r²SCAN the crystal would distort at 0 K, but that functional can invent such a mode in a magnetic metal. In our test it gave a stable ferromagnet (hcp Co) a mode of about 250i cm⁻¹ in two codes, where PBEsol has a real one at 266 cm⁻¹.", "The sums over the modes don't count as values, since they need every mode to be real. With every imaginary mode, which is 0.3% of all, taken as a real one of the same size, the sums over the zone give a mean frequency of 315 cm⁻¹, a zero-point energy of 58.6 meV per atom, and at 298 K an entropy of 22.2 and a heat capacity of 20.1 J/(K·mol of atoms). The lowest gap in the spectrum runs from 484 to 513 cm⁻¹.", "It's calculated as a metal, without LO–TO splitting, so if the real crystal has a gap, the top of each band of modes may be too low.", "The forces are those of its calculated ferromagnetic order at 0 K.", "The remaining notes are on the crystal's structure and ground state.", "The Rh ions lie on a symmetry axis and, by a rough count from the net moment, may have their d level partly filled. Uniform strains that split it led to no clearly lower state, but no run started from a Jahn–Teller distortion that alternates from ion to ion. So r²SCAN could have missed a gap that needs such a distortion, or an order of the orbitals or charges.", "The ground state's Fermi level lies about 0.2 eV below a gap of about 1.8 eV, with 1 hole between them for every 15 atoms.", "The ground state leaves out spin–orbit coupling, which is strong on Rh, and can change or remove the moments, and with them the order and any gap."]}, "run_times": {"this_property": ["Our DFT code, r²SCAN single point, 76 runs (spin-polarised): from 11 s (15 atoms, 288 k-points) to 4.3 min (30 atoms, 400 k-points) on 16 vCPUs (AMD EPYC), summing to 2.3 h.", "phonopy, phonon spectrum and thermal properties from given force constants (15 atoms): 2 s on 4 vCPUs (Intel Xeon).", "phonopy, phonon density of states from given force constants (15 atoms): 1 s on 4 vCPUs (Intel Xeon).", "phonopy, phonon dispersion from given force constants (15 atoms): 1 s on 4 vCPUs (Intel Xeon).", "Together these used 37 vCPU-hours."]}}